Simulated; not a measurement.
{"formula": "InTa3O9", "space_group": "P2_1/m", "property": "effective masses", "method": {"name": "r²SCAN without spin–orbit coupling or phonons, as the bare bands' conductivity masses, averaged over each edge's carriers at 300 K", "program": "The DFT code and BoltzTraP2 26.3.1", "known_error": "In our tests against HSE06 with spin–orbit coupling, r²SCAN's mean masses were 8% off for the electrons of 12 semiconductors and 13% off for the holes of nine, which were mostly too light."}, "notes": ["A carrier's mass is the harmonic mean over directions.", "The distance to the next band is the least at one k-point, among the states within 0.1 eV of the edge.", "Coordinates of k are in the reciprocal axes of the conventional cell.", "The remaining notes are on the crystal's structure and ground state.", "In a wide-gap oxide of Ti, V, Nb, Ta, Mo or W, the gap in r²SCAN is typically 0 to 15% below the measured edge of absorption, by our tests."], "caution": "The crystal's structure or ground state is in some doubt; see the notes after the results.", "values": {"electron_mass_mₑ": 1.0, "electron_masses_by_direction_mₑ": {"at 11° from a": 0.66, "at 11° from the normal to the ab plane": 0.99, "along b": 2.4}, "electron_density_of_states_mass_mₑ": 1.1, "effective_density_of_conduction_states_at_300_K_per_cm3": 2.8e+19, "conduction_bottom_at": "zone-boundary point k = (0.5, 0, −0.5)", "distance_to_the_next_conduction_band_eV": 0.42, "hole_mass_mₑ": 2.5, "hole_masses_by_direction_mₑ": {"along b": 1.6, "at 31° from c": 2.0, "at 31° from the normal to the bc plane": 12}, "hole_density_of_states_mass_mₑ": 3.9, "effective_density_of_valence_states_at_300_K_per_cm3": 1.9e+20, "valence_top_at": "Γ", "distance_to_the_next_valence_band_eV": 0.0}, "structure": {"cell": {"a": 5.126, "b": 7.393, "c": 8.279, "beta": 91.99}, "sites": [["In", "2e", 0.0268, 0.25, 0.4411], ["Ta", "2a", 0, 0, 0], ["Ta", "4f", 0.474, 0.0078, 0.6964], ["O", "2e", 0.1083, 0.25, 0.9766], ["O", "2e", 0.3244, 0.25, 0.6502], ["O", "2e", 0.3955, 0.25, 0.3177], ["O", "4f", 0.15, 0.5691, 0.7854], ["O", "4f", 0.2552, 0.5527, 0.4718], ["O", "4f", 0.3287, 0.5601, 0.1204]], "relaxed_in": "r²SCAN", "starting_structure": "a calculated one from the Materials Project"}, "ground_state": {"method": "r²SCAN", "program": "dft", "energy_above_hull_meV_per_atom": 55, "magnetic_order": "none"}, "notes_on_the_results": {"notes": ["The remaining notes are on the crystal's structure and ground state.", "Learned potentials relaxed some other structures of this formula and put them higher, and DFT didn't calculate them, so one may still be lower."]}, "run_times": {"this_property": ["r²SCAN single point with band energies, 5 runs (26 atoms, 36 k-points): from 11 s (bands at 63 k-points) to 36 s (bands at 320 k-points) on 16 vCPUs (AMD EPYC), summing to 2.4 min.", "BoltzTraP2, band interpolation and Boltzmann transport (26 atoms, 10 bands, 571 irreducible k-points): 7 s on 4 vCPUs (Intel Xeon).", "Together these used 39 vCPU-minutes."]}}